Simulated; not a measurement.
{"formula": "CoPt2Cu", "space_group": "P4/mmm", "property": "magnetic moments under pressure", "method": {"name": "r²SCAN, from cells of slightly less and more volume with the shape and atoms relaxed, at 0 K", "program": "dft", "known_error": "In our tests of r²SCAN on three strongly magnetic metals, the net moment's fall with pressure was within 12% of the measured one in two of them, but three times too small in YFe₂, and in 29 crystals whose d ln m/d ln V was 1 or more, another meta-GGA found no magnetic order in half, and typically differed by a factor of two in the rest."}, "notes": ["The values leave out spin–orbit coupling.", "The remaining notes are on the crystal's structure and ground state.", "r²SCAN can give a metal moments that are too large, or that the real one lacks, and can choose the wrong order."], "structure": {"cell": {"a": 2.722, "c": 7.23}, "sites": [["Co", "1a", 0, 0, 0], ["Pt", "2h", 0.5, 0.5, 0.247], ["Cu", "1b", 0, 0, 0.5]], "relaxed_in": "r²SCAN", "starting_structure": "a calculated one from the Alexandria database"}, "values": {"log_moment_slope_with_log_volume": 0.22, "hydrostatic_bulk_modulus_GPa": 220}, "ground_state": {"method": "r²SCAN", "program": "dft", "energy_above_hull_meV_per_atom": 0, "magnetic_order": "ferromagnetic"}, "notes_on_the_results": {"notes": ["With 2% less and more volume (steps of 0.02 in ln V), and the shape and atoms relaxed, in the same magnetic order, the pressure changes by +4.64 and −4.16 GPa, which is a bulk modulus of 220 GPa. Each 1% of volume changes a by 0.28% and c by 0.45%.", "The integral of the spin density's size, which is 0.77 μB per atom, changes by −0.47% when squeezed and by +0.39% when stretched, so d ln m/d ln V is 0.22. The net moment changes by −0.008 and +0.007 μB per formula unit."]}, "run_times": {"this_property": ["r²SCAN relaxation in a fixed cell, 7 runs (4 atoms, 3,888 k-points, spin-polarised): from 13 s (1 step) to 21 s (3 steps) on 16 vCPUs (AMD EPYC), summing to 1.7 min."]}}